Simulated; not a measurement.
{"formula": "Rb4Ce3ScSe8", "space_group": "R-3m", "property": "Bader charges", "method": {"name": "r²SCAN+rVV10, with Bader's analysis of the density", "program": "our DFT code", "known_error": "In our tests on over 100 crystals, our DFT code's and VASP's mean charges of an element differed by 0.01 e in the median, and by about 0.3 e at most, in perchlorates, where our DFT code's match a calculation with all the electrons."}, "notes": ["A Bader charge is not an oxidation state: in a salt it's usually smaller, and in an alloy it also counts how the atoms share the space.", "Our own script averages the atoms' charges, and gives any maximum of the density on a bond between two like atoms of a non-metal or metalloid to those atoms.", "The remaining notes are on the crystal's structure and ground state.", "r²SCAN leaves the 4f electron of trivalent Ce at the Fermi level, which can make an insulator a metal. A partly filled 4f shell has several states in r²SCAN, and a calculation can end in one that is up to 0.1 eV per atom above the lowest.", "Beside the open 4f shell of trivalent Ce, Eu or Yb, the gap in r²SCAN+rVV10 usually opens at the 4f levels, and was 4 to 8 times too narrow in our tests on five oxides.", "r²SCAN+rVV10 can choose the wrong magnetic order, or give one to a crystal that really has none."], "caution": "The crystal's structure or ground state is in some doubt; see the notes after the results.", "structure": {"cell": {"a": 8.594, "c": 23.644}, "sites": [["Rb", "3a", 0, 0, 0], ["Rb", "9e", 0.5, 0, 0], ["Ce", "9d", 0.5, 0, 0.5], ["Sc", "3b", 0, 0, 0.5], ["Se", "6c", 0, 0, 0.2354], ["Se", "18h", 0.1571, 0.8429, 0.5654]], "relaxed_in": "r²SCAN+rVV10", "starting_structure": "a calculated one from the Alexandria database"}, "values": {"mean_charges_e": {"Rb": 0.79, "Ce": 1.81, "Sc": 1.85, "Se": -1.3}, "mean_basin_volumes_Å3": {"Rb": 28.7, "Ce": 21.4, "Sc": 11.6, "Se": 39.2}}, "ground_state": {"method": "r²SCAN+rVV10", "program": "our DFT code", "energy_above_hull_meV_per_atom": 21, "magnetic_order": "ferromagnetic", "kind_of_order_is_decided_in_this_method": false}, "notes_on_the_results": {"notes": ["The remaining notes are on the crystal's structure and ground state.", "The magnetic order is undecided, since the lowest states are too close to rank with confidence.", "The gap depends on the order: in r²SCAN+rVV10 and on the same k-points, another state, with opposed spins and no net moment, has a gap that is 0.05 eV wider."]}, "run_times": {"this_property": ["Our DFT code, r²SCAN+rVV10 single point with Bader charges (16 atoms, 108 k-points, spin-polarised): 92 s on 16 vCPUs (Intel Xeon)."]}}